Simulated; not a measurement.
{"formula": "C40H24N2Ni2O10", "space_group": "P-1", "property": "band gap", "method": {"name": "HSE06, without phonons or spin–orbit coupling", "program": "dft", "known_error": "In our tests on 44 magnetic insulators of 3d metals, HSE06 missed the measured gap, mostly an edge of absorption, by 0.7 eV on average, and was usually too wide."}, "notes": ["Excitations within a partly filled d shell can absorb light far below this gap.", "Coordinates of k are in the reciprocal axes of the conventional cell.", "The remaining notes are on the crystal's structure and ground state.", "r²SCAN+rVV10 can choose the wrong magnetic order, or give one to a crystal that really has none."], "structure": {"cell": {"a": 9.385, "b": 9.114, "c": 11.758, "alpha": 74.42, "beta": 79.31, "gamma": 65.23}, "sites": [["N", "2i", 0.241, 0.0232, 0.2619], ["H", "2i", -0.0059, 0.4413, 0.8868], ["H", "2i", 0.0851, 0.7017, 0.23], ["H", "2i", 0.0631, 0.1877, 0.1558], ["H", "2i", 0.2544, 0.3673, 0.4875], ["H", "2i", 0.2327, 0.1816, 0.9709], ["H", "2i", 0.2592, 0.3113, 0.2849], ["H", "2i", 0.2773, 0.5298, 0.1086], ["H", "2i", 0.3433, 0.4961, 0.6051], ["H", "2i", 0.3779, 0.1619, 0.8227], ["H", "2i", 0.4334, 0.8595, 0.3531], ["H", "2i", 0.4855, 0.1518, 0.4075], ["H", "2i", 0.485, 0.4062, 0.9364], ["Ni", "2i", 0.0937, 0.0244, 0.4088], ["C", "2i", 0.0061, 0.3455, 0.7349], ["C", "2i", 0.0365, 0.2317, 0.5571], ["C", "2i", 0.0506, 0.4234, 0.7996], ["C", "2i", 0.0795, 0.3251, 0.6223], ["C", "2i", 0.173, 0.4777, 0.7537], ["C", "2i", 0.1878, 0.1116, 0.1562], ["C", "2i", 0.1991, 0.3826, 0.5752], ["C", "2i", 0.2234, 0.5494, 0.8306], ["C", "2i", 0.237, 0.8174, 0.6224], ["C", "2i", 0.2472, 0.4561, 0.6412], ["C", "2i", 0.2854, 0.1064, 0.0523], ["C", "2i", 0.3649, 0.5922, 0.7923], ["C", "2i", 0.3643, 0.3383, 0.2624], ["C", "2i", 0.3739, 0.7167, 0.6946], ["C", "2i", 0.3732, 0.4622, 0.1654], ["C", "2i", 0.395, 0.9282, 0.2661], ["C", "2i", 0.4461, 0.006, 0.0546], ["C", "2i", 0.4924, 0.5028, 0.8611], ["C", "2i", 0.4903, 0.2497, 0.3322], ["C", "2i", 0.4996, 0.9172, 0.166], ["O", "2i", 0.0624, 0.8293, 0.389], ["O", "2i", 0.1022, 0.8314, 0.6732], ["O", "2i", 0.1054, 0.2138, 0.4557], ["O", "2i", 0.16, 0.56, 0.9306], ["O", "2i", 0.265, 0.8816, 0.516]], "relaxed_in": "r²SCAN+rVV10", "starting_structure": "a measured one from the Crystallography Open Database"}, "values": {"band_gap_eV": 3.63, "gap_type": "direct", "valence_top_at": "zone-boundary point k = (0.5, 0, 0)", "conduction_bottom_at": "zone-boundary point k = (0.5, 0, 0)", "least_direct_gap_eV": 3.63}, "ground_state": {"method": "r²SCAN+rVV10", "program": "dft", "energy_above_hull_meV_per_atom": 213, "band_gap_eV": 2.08, "magnetic_order": "antiferromagnetic"}, "notes_on_the_results": {"notes": ["The valence bands are as high at the zone-boundary point k = (0.5, 0, 0.5), to within 0.01 eV.", "The remaining notes are on the crystal's structure and ground state.", "Its volume ends 5% smaller than in the measured structure from which it began. The calculation leaves out thermal and zero-point expansion."]}, "run_times": {"this_property": ["HSE06 single point with band energies (78 atoms, 8 k-points, bands at 4 k-points, spin-polarised): 1.7 min on 32 vCPUs (AMD EPYC)."]}}